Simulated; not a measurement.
{"formula": "Mo2N", "space_group": "I4_1/amd", "property": "the elastic constants, and the bulk, shear and Young's moduli, in HSE06+D3", "method": {"name": "small strains in HSE06, starting from the crystal as relaxed in HSE06+D3", "program": "dft", "run_in": "HSE06+D3", "as_run": ["The DFT code strained the relaxed crystal in HSE06+D3. Its stresses are corrected for a coarse k-mesh by runs of r²SCAN+rVV10. r²SCAN+rVV10 has next to no gap there, so a second coarse mesh checks that correction."], "in_general": "The crystal is relaxed in HSE06, with D3 dispersion if its ground state is in HSE06+D3 or has layers, chains or molecules, and strained slightly along each independent direction, in its magnetic order. Each cell's atoms are relaxed on a coarse k-mesh, and r²SCAN's change of stress on a fine one corrects for that, except in magnetic, correlated or nearly gapless insulators. The moduli are Hill's means at 0 K. The DFT code relaxes the crystal and each strained cell's atoms, and gives the stresses. Our own scripts combine them and fit the constants.", "caveats": ["Those differ slightly, which adds to the error of any difference between the runs, and can by itself fail a check."]}, "notes": ["The DFT code strained the relaxed crystal in HSE06+D3. Its stresses are corrected for a coarse k-mesh by runs of r²SCAN+rVV10. r²SCAN+rVV10 has next to no gap there, so a second coarse mesh checks that correction."], "caution": "Some of these results are doubtful; see the notes after them.", "structure": {"origin_choice": 2, "cell": {"a": 4.18, "c": 7.807}, "sites": [["Mo", "8e", 0, 0.25, 0.1384], ["N", "4a", 0, 0.75, 0.125]], "relaxed_in": "HSE06+D3", "starting_structure": "a measured one from the Crystallography Open Database"}, "values": {"bulk_modulus_in_HSE06+D3_in_GPa": 368, "shear_modulus_in_HSE06+D3_in_GPa": 121, "Young's_modulus_in_HSE06+D3_in_GPa": 327}, "notes_on_the_results": {"notes": ["Elastic constants in GPa (atoms relaxed under strains of about 2%, x along a and y in the plane of a and b): C₁₁ = 687, C₁₂ = 168, C₁₃ = 279, C₃₃ = 494, C₄₄ = 63.9, C₆₆ = 189.", "A polycrystal, by Hill's mean: bulk modulus 368 GPa, shear modulus 121 GPa, Young's modulus 327 GPa, Poisson's ratio 0.35. The crystal is so anisotropic that the mean is only a rough guide, since Reuss's and Voigt's bounds put the shear modulus between 103 and 139 GPa.", "The constants are rough, as the different strains' results disagree by up to 43 GPa.", "A strain moves atoms by up to 0.06 Å, so a constant may depend on the strain's size.", "With 245 k-points on the coarse mesh in place of 216, the bulk and shear moduli are 367 and 122 GPa, and single strains' stiffnesses move by up to 4%.", "Held at HSE06+D3's lattice and not its own, and with its atoms relaxed, r²SCAN+rVV10 gives a bulk modulus of 393 GPa and a shear modulus of 114 GPa."], "on_the_method": {"caveats": ["The constants are rough, as the different strains' results disagree by up to 43 GPa.", "With 245 k-points on the coarse mesh in place of 216, the bulk and shear moduli are 367 and 122 GPa, and single strains' stiffnesses move by up to 4%."]}}, "run_times": {"this_calculation": ["r²SCAN+rVV10 relaxation in a fixed cell for the elastic constants, 5 runs (6 atoms, 16×16×16 k-mesh): from 23 s (4 steps) to 2.8 min (7 steps) on 16 vCPUs, summing to 5.9 min.", "HSE06+D3 relaxation in a fixed cell for the elastic constants, 4 runs (6 atoms, 6×6×6 k-mesh): from 47 s (3 steps) to 3.5 min (7 steps) on 16 vCPUs, summing to 8.1 min.", "r²SCAN+rVV10 single point for the elastic constants, 8 runs (6 atoms): from 3 s (6×6×6 k-mesh) to 4 s (245 k-points) on 4 vCPUs (AMD EPYC), summing to 25 s.", "r²SCAN+rVV10 single point for the elastic constants, 4 runs (6 atoms, 16×16×16 k-mesh): 13 to 22 s each on 16 vCPUs, summing to 64 s.", "HSE06+D3 single point for the elastic constants, 4 runs (6 atoms, 245 k-points): 20 s to 48 min each on 16 vCPUs, summing to 50 min.", "Together these used 17 vCPU-hours."]}}